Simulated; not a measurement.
{"formula": "SrCe3S6", "space_group": "P2_1/m", "property": "electric field gradients and quadrupole couplings", "method": {"name": "r²SCAN+rVV10", "program": "dft", "known_error": "In our tests on 74 crystals, none a known magnet or with a U, 83 quadrupole couplings lay typically 10% from the measured ones, but small ones can be far off, and in four salts with nearly degenerate d orbitals Fe's Mössbauer splittings were mostly 1.6 to 3 times too large."}, "notes": ["The gradients are for atoms at rest. Vzz is the tensor's principal value of largest size. A coupling is the size of eQVzz/h, for the isotope's tabulated quadrupole moment Q (Stone, IAEA, INDC(NDS)-0833, 2021). A site's number counts its element's sites in the structure's order.", "Spin–orbit coupling is left out, which can move the gradients at and beside Ce. In our tests it moved some heavy elements' by next to nothing, and Bi's in Bi₂Se₃ by over half.", "The gradients are those of the magnetic state, whose order, uneven filling of the orbitals or slight distortion can give a site a gradient or an asymmetry that the structure's symmetry forbids. Where it makes a site's atoms differ, the largest is given. An NQR line leaves out the hyperfine field of that order, which would split it.", "The remaining notes are on the crystal's structure and ground state.", "r²SCAN leaves the 4f electron of trivalent Ce at the Fermi level, which can make an insulator a metal. A partly filled 4f shell has several states in r²SCAN, and a calculation can end in one that is up to 0.1 eV per atom above the lowest.", "r²SCAN+rVV10 can give a metal moments that are too large, or that the real one lacks, and can choose the wrong order."], "caution": "Some of these results are doubtful; see the notes after them.", "values": {"sites": {"Sr": {"Vzz_1e21_V_per_m2": 1.0, "asymmetry": 0.88, "isotope": "87Sr", "quadrupole_coupling_size_MHz": 7.35, "highest_NQR_line_MHz": 1.14}, "Ce1": {"Vzz_1e21_V_per_m2": null}, "Ce2": {"Vzz_1e21_V_per_m2": null}, "Ce3": {"Vzz_1e21_V_per_m2": null}, "S1": {"Vzz_1e21_V_per_m2": -1.11, "asymmetry": 0.52, "Vzz_axis": "along c (towards a neighbouring Sr)", "isotope": "33S", "quadrupole_coupling_size_MHz": 1.86, "highest_NQR_line_MHz": 0.973}, "S2": {"Vzz_1e21_V_per_m2": 1.53, "asymmetry": 0.34, "Vzz_axis": "at 88° to its shortest bond (to Ce)", "isotope": "33S", "quadrupole_coupling_size_MHz": 2.56, "highest_NQR_line_MHz": 1.31}, "S3": {"Vzz_1e21_V_per_m2": 0.47, "asymmetry": 0.48, "Vzz_axis": "towards a neighbouring Ce", "isotope": "33S", "quadrupole_coupling_size_MHz": 0.792, "highest_NQR_line_MHz": 0.411}, "S4": {"Vzz_1e21_V_per_m2": -1.69, "asymmetry": 0.34, "Vzz_axis": "towards a neighbouring Ce", "isotope": "33S", "quadrupole_coupling_size_MHz": 2.83, "highest_NQR_line_MHz": 1.44}, "S5": {"Vzz_1e21_V_per_m2": 2.29, "asymmetry": 0.17, "Vzz_axis": "at 86° to its shortest bond (to Ce)", "isotope": "33S", "quadrupole_coupling_size_MHz": 3.85, "highest_NQR_line_MHz": 1.93}, "S6": {"Vzz_1e21_V_per_m2": -2.32, "asymmetry": 0.36, "Vzz_axis": "at 21° to its shortest bond (to Ce)", "isotope": "33S", "quadrupole_coupling_size_MHz": 3.89, "highest_NQR_line_MHz": 1.99}}}, "structure": {"cell": {"a": 11.182, "b": 4.17, "c": 11.599, "beta": 107.35}, "sites": [["Sr", "2e", 0.0806, 0.25, 0.1888], ["Ce", "2e", 0.163, 0.25, 0.5756], ["Ce", "2e", 0.481, 0.25, 0.3245], ["Ce", "2e", 0.6926, 0.25, 0.0172], ["S", "2e", 0.1207, 0.25, 0.9381], ["S", "2e", 0.3874, 0.25, 0.5271], ["S", "2e", 0.4605, 0.25, 0.0845], ["S", "2e", 0.7033, 0.25, 0.7729], ["S", "2e", 0.7373, 0.25, 0.2742], ["S", "2e", 0.9222, 0.25, 0.5993]], "relaxed_in": "r²SCAN+rVV10", "starting_structure": "a calculated one from the Alexandria database"}, "ground_state": {"method": "r²SCAN+rVV10", "program": "dft", "energy_above_hull_meV_per_atom": 41, "magnetic_order": "ferromagnetic", "kind_of_order_is_decided_in_this_method": false}, "notes_on_the_results": {"notes": ["In 10²¹ V/m², Vzz comes out as +7.44 (asymmetry 0.35) at Ce1, −7.04 (asymmetry 0.46) at Ce2 and +3.76 (asymmetry 0.47) at Ce3. That isn't given as a value, since the f shell may be partly filled, and this calculation can't be relied on for which of its orbitals are filled.", "By Löwdin's projections, S4's p orbital along the axis of Vzz holds 1.59 electrons, and the two across it 1.57 each on average; S5's p orbital along the axis of Vzz holds 1.56 electrons, and the two across it 1.56 each on average; S6's p orbital along the axis of Vzz holds 1.59 electrons, and the two across it 1.57 each on average. These counts move charge from anions to cations, so they compare only between sites with like neighbours, and to about 0.03 electron. In our tests an imbalance of under 0.2 electron followed the gradient poorly.", "At Sr, a coarser mesh of k-points may change the gradient by up to a quarter, or by 0.04 × 10²¹ V/m² where it is small.", "Where the asymmetry is near 1, Vzz's sign and axis say little.", "The remaining notes are on the crystal's structure and ground state.", "The magnetic order is undecided, since the lowest states are too close to rank with confidence."]}, "run_times": {"this_property": ["r²SCAN+rVV10 single point with electric field gradients, 2 runs (20 atoms, spin-polarised): 10 min (180 k-points) and 12 min (390 k-points) on 16 vCPUs (Intel Xeon).", "r²SCAN+rVV10 single point (20 atoms, 192 k-points, spin-polarised): 9.4 min on 16 vCPUs (Intel Xeon).", "Together these used 8.4 vCPU-hours."]}}